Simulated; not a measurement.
{"material": "amorphous SiO₂/largely crystalline HfO₂ with an oxide layer of 75% Ti and 25% Eu", "family": "dipole layers between amorphous silica and largely crystalline hafnia", "design": {"dopant": "Eu", "codopant": "Ti", "share": 75}, "added_cations_1e14_per_cm2": {"Eu": 1.81, "Ti": 5.44}, "method": "Learned potentials made this structure. NEP89 quenched the two films, and PET-MAD relaxed them, and then, with every mass set to 25 u, melted the middle of the stack at 5000 K, held it at 3200 K for 4.5 ps, cooled it to 1400 K in 9 ps and then to 100 K, and relaxed it. r²SCAN in VASP at 420 eV (PAW, Γ point, dipole correction) then relaxed it for up to 12 steps, towards 0.12 eV/Å. Atoms tagged 0 stayed where the potentials put them, and those tagged 2 moved as one body. A threshold shift is the vacuum step of a blank, which is the same stack with a layer of HfO₂, less this stack's. The learned potential is poor for open 4f shells, so it melted Y in place of Eu, and only the DFT relaxation tells the two apart. There Eu is trivalent, with its 4f electrons held in the core, so their levels are left out of the gap. Our DFT code has no PAW file of Eu, Gd or Yb with 4f in the core, so VASP calculated these cells. The undoped ones are our DFT code's.", "check_against_measurements": "This method missed its check: for six elements, differences between mean shifts were 0.32 V off, where 0.25 was allowed and predicting no change gives 0.44. That supports a large change's direction, and not its size. The other quantities are unchecked. No measured shift was compared for Eu. Measured with Ti alone, in other stacks: about +0.25 V for 1 nm of its oxide (Maeng et al., Applied Physics Letters 96, 082905, 2010).", "limits": "There is no silicon channel, gate metal or fixed charge, and the layer was put at the interface by hand. The potentials have no explicit long-range electrostatics. PET-MAD's energies favour large dipoles more than r²SCAN's do, so it probably exaggerates differences between layers. The slab's free faces can set its gap. The melt's height is fixed by an assumed volume for each oxide, which the added thickness mostly repeats.", "note": "This is one small glass. Its step scatters from glass to glass by 0.6 to 1.2 V, depending on the layer, so only the mean of many is a prediction. A state's shares are of its weight inside VASP's PAW spheres, and another division would give other shares.", "zero_of_the_shifts": "The blank only adds HfO₂ to HfO₂, which should shift nothing, yet its vacuum step lies 0.26 ± 0.05 V from that of the stack with no layer, for an unknown cause. So the zero of these shifts is unsure by about that much, and those from the blank were mostly more negative than the measured ones. This layer's mean shift is negative from the blank and positive from the stack with no layer, so the calculation doesn't show which way it moves a threshold.", "threshold_shift_of_all_cells_V": {"mean": -0.197, "standard_error": 0.057, "cells": 125, "mean_from_the_stack_with_no_layer": 0.061}, "r2SCAN": {"vacuum_step_hafnia_less_silica_eV": -0.462, "slab_gap_eV": 3.439, "highest_filled_state_shares": {"Si": 0.0, "O": 0.92, "Hf": 0.08, "Ti": 0.0, "Eu": 0.0}, "lowest_empty_state_shares": {"Si": 0.0, "O": 0.08, "Hf": 0.05, "Ti": 0.85, "Eu": 0.02}, "threshold_shift_V": -1.066, "largest_force_left_eV_per_angstrom": 0.225, "dopants": {"Eu": {"effective_coordination_number": 5.58, "oxygen_bond_angstrom": 2.337, "share_of_its_oxygens_on_Si": 0.25, "share_of_its_oxygens_on_Hf": 0.33}, "Ti": {"effective_coordination_number": 4.09, "oxygen_bond_angstrom": 1.844, "share_of_its_oxygens_on_Si": 0.18, "share_of_its_oxygens_on_Hf": 0.59}}, "Si_O_Si_bridges": 45, "oxygens_on_one_Si": 6, "O_O_bonds": 0}, "structure_from_the_learned_potentials": {"cell_angstrom": [10.5, 10.5, 29.0], "elements": "Si O O O O O O O O O Si O Si O O Si Si Si O O O O Si O O O O O Si O O Si O O O Si Si O O O O O O O O Si O Si O O Si Si Si O Si Si Si Si O O Si O O Si O O O Si O O Si O O O Hf Hf Hf O O Hf Hf O O O O Hf O O O Hf O O Hf O O O Hf O O Hf Hf Hf O Hf O O O O Hf O Hf O O O Hf Hf O O O O Hf O Hf O Hf O O O O Hf O O O O O O O Hf O O O O Hf Hf O Ti Ti O Eu O O O Ti Ti O O O Ti O O O O O Ti Eu O O", "tags": "10111111100010110000100100100100111111000100100010111111100011001100011121121111111122221112121212122121122122222111212221212212122211211121122211111111111111111111111", "positions_angstrom": [[6.64, 4.489, 11.976], [1.604, 3.578, 8.621], [8.736, 1.632, 9.823], [0.529, 2.742, 10.733], [7.78, 5.636, 12.049], [8.09, 9.625, 9.735], [7.278, 0.493, 11.806], [5.63, 4.906, 10.706], [5.522, 9.514, 10.529], [5.848, 6.997, 8.983], [1.526, 3.075, 7.087], [8.261, 9.441, 5.356], [8.282, 1.714, 11.407], [1.726, 1.472, 7.022], [9.787, 7.354, 11.921], [0.375, 7.968, 12.955], [8.939, 3.014, 6.002], [4.393, 4.19, 7.029], [9.164, 0.213, 7.479], [5.529, 4.785, 5.971], [4.207, 1.31, 10.223], [5.599, 0.946, 6.185], [9.341, 0.075, 5.862], [10.286, 7.739, 14.471], [7.541, 5.536, 7.541], [2.897, 3.779, 6.424], [3.209, 3.664, 14.779], [0.413, 10.182, 5.6], [8.28, 0.438, 8.8], [1.78, 7.173, 12.408], [4.138, 5.215, 8.262], [7.196, 8.347, 5.988], [1.197, 7.832, 9.894], [7.37, 8.23, 11.779], [0.571, 0.049, 10.125], [0.563, 1.213, 11.295], [1.499, 9.361, 9.482], [5.921, 4.406, 13.473], [1.435, 9.415, 7.84], [3.192, 10.084, 5.952], [8.231, 4.339, 5.299], [9.687, 1.3, 12.18], [5.116, 2.912, 7.725], [6.744, 0.899, 8.515], [8.367, 6.763, 9.756], [7.1, 5.345, 5.981], [7.702, 2.66, 7.026], [7.386, 6.855, 8.484], [2.967, 9.57, 10.192], [7.171, 6.848, 5.301], [1.579, 3.818, 10.195], [4.802, 5.882, 9.632], [3.485, 2.059, 11.465], [7.468, 3.088, 11.712], [4.365, 10.274, 9.753], [8.331, 6.986, 11.374], [7.054, 9.598, 11.014], [1.708, 10.411, 6.583], [7.702, 8.119, 7.518], [9.097, 1.572, 5.211], [6.161, 5.533, 14.734], [8.268, 2.392, 15.817], [4.488, 10.1, 8.181], [6.295, 1.896, 7.323], [0.851, 9.49, 12.84], [2.116, 1.189, 11.945], [5.653, 8.899, 6.006], [4.717, 10.113, 6.572], [10.487, 3.394, 6.513], [3.01, 3.495, 10.912], [1.968, 6.733, 10.835], [3.553, 6.582, 10.429], [4.666, 5.916, 23.789], [1.114, 5.932, 20.164], [5.103, 5.8, 18.111], [6.105, 9.42, 22.262], [1.846, 4.178, 16.188], [6.278, 4.097, 18.195], [1.165, 7.597, 18.206], [7.743, 0.774, 19.74], [2.544, 7.648, 19.704], [1.462, 9.375, 16.371], [6.316, 2.394, 20.097], [6.366, 5.917, 20.054], [2.225, 5.918, 23.738], [0.855, 2.419, 22.257], [9.917, 9.418, 23.789], [4.99, 0.669, 21.971], [3.64, 5.895, 19.606], [5.058, 2.44, 18.197], [9.247, 7.464, 17.463], [10.239, 7.669, 21.974], [5.138, 9.383, 18.299], [4.992, 7.668, 21.976], [8.905, 6.031, 19.877], [10.241, 4.169, 21.973], [0.019, 9.339, 18.2], [2.225, 2.419, 23.73], [8.89, 4.558, 17.849], [8.771, 4.167, 23.366], [6.108, 2.418, 22.267], [7.758, 4.112, 19.605], [9.917, 5.918, 23.789], [7.624, 7.651, 19.658], [1.056, 0.535, 18.225], [4.991, 4.167, 21.975], [2.266, 0.666, 21.775], [1.135, 4.423, 18.124], [0.856, 5.919, 22.263], [2.225, 9.422, 23.736], [3.519, 4.166, 23.363], [7.476, 2.421, 23.745], [7.519, 4.164, 21.782], [6.474, 0.682, 18.125], [2.441, 4.079, 19.627], [10.334, 5.931, 18.476], [7.518, 0.674, 21.782], [3.69, 4.028, 17.794], [7.518, 7.668, 21.781], [4.666, 9.418, 23.786], [3.519, 0.667, 23.361], [8.834, 9.48, 19.371], [6.105, 5.917, 22.265], [7.706, 5.308, 15.211], [3.52, 7.667, 23.364], [7.475, 9.422, 23.736], [6.354, 9.381, 20.101], [2.269, 4.17, 21.777], [1.077, 9.349, 20.129], [8.77, 7.668, 23.365], [9.919, 2.417, 23.786], [10.239, 0.668, 21.971], [8.805, 2.374, 19.55], [10.487, 4.357, 15.517], [4.666, 2.416, 23.789], [3.627, 9.415, 19.729], [1.247, 2.434, 20.2], [2.393, 0.735, 19.706], [7.476, 5.919, 23.738], [3.67, 0.673, 17.83], [5.254, 5.598, 16.091], [2.268, 7.668, 21.78], [0.856, 9.418, 22.261], [8.771, 0.668, 23.366], [9.258, 9.924, 16.576], [4.24, 2.29, 14.59], [2.54, 7.812, 16.316], [1.51, 2.189, 16.373], [7.234, 0.524, 15.972], [5.456, 9.57, 16.318], [1.992, 6.19, 16.022], [1.208, 5.332, 10.556], [5.49, 8.565, 14.678], [2.22, 0.636, 16.573], [5.896, 6.926, 13.976], [6.284, 7.618, 18.161], [4.442, 2.001, 12.74], [9.033, 8.301, 15.729], [5.192, 9.68, 13.398], [3.77, 7.737, 17.764], [5.372, 2.114, 16.031], [7.519, 8.861, 14.995], [3.698, 2.376, 19.723], [8.796, 4.052, 16.027], [2.978, 9.798, 13.244], [3.508, 8.292, 14.848], [3.136, 0.775, 14.878]]}, "structure_after_r2SCAN": {"cell_angstrom": [10.5, 10.5, 29.0], "elements": "Si O O O O O O O O O Si O Si O O Si Si Si O O O O Si O O O O O Si O O Si O O O Si Si O O O O O O O O Si O Si O O Si Si Si O Si Si Si Si O O Si O O Si O O O Si O O Si O O O Hf Hf Hf O O Hf Hf O O O O Hf O O O Hf O O Hf O O O Hf O O Hf Hf Hf O Hf O O O O Hf O Hf O O O Hf Hf O O O O Hf O Hf O Hf O O O O Hf O O O O O O O Hf O O O O Hf Hf O Ti Ti O Eu O O O Ti Ti O O O Ti O O O O O Ti Eu O O", "tags": "10111111100010110000100100100100111111000100100010111111100011001100011121121111111122221112121212122121122122222111212221212212122211211121122211111111111111111111111", "positions_angstrom": [[6.729, 4.439, 11.872], [1.604, 3.578, 8.621], [8.798, 1.6, 9.806], [0.552, 2.744, 10.737], [7.874, 5.582, 11.957], [8.076, 9.62, 9.722], [7.383, 0.458, 11.833], [5.69, 4.87, 10.636], [5.524, 9.596, 10.55], [5.848, 6.997, 8.983], [1.526, 3.075, 7.087], [8.261, 9.441, 5.356], [8.366, 1.684, 11.391], [1.726, 1.472, 7.022], [9.822, 7.383, 11.848], [0.415, 7.962, 12.888], [8.939, 3.014, 6.002], [4.393, 4.19, 7.029], [9.164, 0.213, 7.479], [5.529, 4.785, 5.971], [4.124, 1.355, 10.051], [5.599, 0.946, 6.185], [9.341, 0.075, 5.862], [10.408, 7.57, 14.396], [7.541, 5.536, 7.541], [2.897, 3.779, 6.424], [3.304, 3.528, 14.492], [0.413, 10.182, 5.6], [8.28, 0.438, 8.8], [1.841, 7.22, 12.34], [4.138, 5.215, 8.262], [7.196, 8.347, 5.988], [1.236, 7.82, 9.846], [7.365, 8.179, 11.71], [0.615, 0.056, 10.121], [0.625, 1.217, 11.296], [1.515, 9.359, 9.474], [6.058, 4.278, 13.37], [1.435, 9.415, 7.84], [3.192, 10.084, 5.952], [8.231, 4.339, 5.299], [9.758, 1.294, 12.184], [5.116, 2.912, 7.725], [6.744, 0.899, 8.515], [8.41, 6.763, 9.71], [7.1, 5.345, 5.981], [7.702, 2.66, 7.026], [7.386, 6.855, 8.484], [2.992, 9.548, 10.21], [7.171, 6.848, 5.301], [1.579, 3.83, 10.189], [4.826, 5.86, 9.619], [3.523, 2.088, 11.366], [7.55, 3.056, 11.597], [4.366, 10.299, 9.732], [8.373, 6.971, 11.324], [7.065, 9.59, 11.023], [1.708, 10.411, 6.583], [7.702, 8.119, 7.518], [9.097, 1.572, 5.211], [6.284, 5.457, 14.548], [8.358, 2.327, 15.372], [4.488, 10.1, 8.181], [6.295, 1.896, 7.323], [0.853, 9.496, 12.806], [2.184, 1.214, 11.902], [5.653, 8.899, 6.006], [4.717, 10.113, 6.572], [10.487, 3.394, 6.513], [3.029, 3.54, 10.881], [1.999, 6.721, 10.785], [3.585, 6.557, 10.42], [4.808, 5.713, 23.447], [1.239, 5.738, 19.843], [5.243, 5.613, 17.895], [6.247, 9.216, 21.92], [1.897, 3.999, 15.853], [6.434, 3.915, 17.894], [1.279, 7.38, 17.857], [7.877, 0.572, 19.419], [2.663, 7.462, 19.378], [1.619, 9.202, 16.101], [6.449, 2.196, 19.775], [6.499, 5.728, 19.719], [2.366, 5.715, 23.396], [0.997, 2.215, 21.915], [10.059, 9.215, 23.447], [5.132, 0.466, 21.629], [3.75, 5.719, 19.324], [5.205, 2.275, 17.922], [9.266, 7.269, 17.375], [10.381, 7.465, 21.632], [5.269, 9.203, 18.042], [5.133, 7.464, 21.634], [9.022, 5.785, 19.607], [10.382, 3.966, 21.631], [0.179, 9.16, 17.928], [2.366, 2.216, 23.388], [9.066, 4.342, 17.543], [8.913, 3.964, 23.024], [6.25, 2.215, 21.925], [7.905, 3.904, 19.29], [10.059, 5.714, 23.447], [7.801, 7.458, 19.308], [1.192, 0.351, 17.928], [5.132, 3.964, 21.633], [2.408, 0.463, 21.433], [1.29, 4.277, 17.784], [0.998, 5.716, 21.921], [2.367, 9.219, 23.394], [3.66, 3.963, 23.021], [7.618, 2.218, 23.403], [7.66, 3.96, 21.44], [6.605, 0.491, 17.821], [2.582, 3.881, 19.299], [10.457, 5.729, 18.227], [7.66, 0.47, 21.44], [3.865, 3.857, 17.549], [7.659, 7.465, 21.439], [4.808, 9.214, 23.444], [3.66, 0.463, 23.019], [8.98, 9.323, 19.074], [6.247, 5.714, 21.923], [7.858, 5.364, 15.016], [3.662, 7.463, 23.022], [7.617, 9.218, 23.394], [6.504, 9.193, 19.776], [2.41, 3.966, 21.435], [1.204, 9.125, 19.794], [8.912, 7.464, 23.023], [10.061, 2.214, 23.444], [10.381, 0.464, 21.629], [8.927, 2.173, 19.218], [10.595, 4.236, 15.12], [4.808, 2.212, 23.447], [3.747, 9.225, 19.433], [1.386, 2.25, 19.858], [2.543, 0.569, 19.388], [7.618, 5.716, 23.396], [3.815, 0.487, 17.548], [5.384, 5.495, 15.882], [2.41, 7.464, 21.438], [0.997, 9.215, 21.919], [8.913, 0.464, 23.024], [9.37, 9.672, 16.328], [4.395, 2.181, 14.36], [2.684, 7.618, 16.043], [1.665, 2.027, 16.087], [7.379, 0.37, 15.63], [5.582, 9.394, 16.076], [2.222, 5.979, 15.688], [1.202, 5.342, 10.541], [5.614, 8.423, 14.46], [2.38, 0.448, 16.278], [5.964, 6.784, 13.7], [6.41, 7.449, 17.874], [4.627, 1.964, 12.505], [9.061, 8.018, 15.578], [5.393, 9.653, 13.251], [3.894, 7.566, 17.502], [5.521, 1.973, 15.802], [7.627, 8.633, 14.736], [3.826, 2.182, 19.422], [8.911, 3.962, 15.707], [3.104, 9.639, 12.952], [3.653, 8.146, 14.574], [3.324, 0.648, 14.609]]}, "run_times": ["melt and quench of 2 cells with the learned potential PET-MAD, 64 runs (167 atoms): 2,162 to 5,588 s each on 4 vCPUs (AMD EPYC, Intel Xeon).", "r²SCAN relaxation in VASP, 128 runs (167 atoms): 905 to 18,581 s each on 16 vCPUs (AMD EPYC, Intel Xeon).", "HSE06 single point in VASP, 4 runs (167 atoms): 1,545 to 2,309 s each on 16 vCPUs (AMD EPYC)."]}